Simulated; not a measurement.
{"formula": "SbSBr", "space_group": "Pnma", "property": "the gap's shift by zero-point motion and by warming, and its slope", "method": {"name": "the gap with temperature, starting from the crystal as relaxed in r²SCAN+rVV10", "program": "VASP 6.6.1; our DFT code; the learned potential PET-OMAD; the learned potential PET-MAD", "settings": {"functional": "r2SCAN"}, "run_in": "r²SCAN", "in_general": "Second-order perturbation theory (Allen, Heine and Cardona, non-adiabatic) shifts the ground state's band edges by PBEsol's or r²SCAN's harmonic phonons, corrected for long polar waves. Thermal expansion comes from a learned potential, which relaxes the crystal itself, and its effect from the ground state's method. Anharmonicity, spin–orbit coupling and excitons are omitted. PBE's zero-point shifts mostly lie within 25% of measured ones (Miglio and others, 2020), and slopes are usually too gentle. A run that names no functional takes r²SCAN where the tool allows that for the crystal, and otherwise PBEsol. In our tests on 15 crystals, r²SCAN's zero-point shifts were 40% over measured ones at the median. PBEsol's shifts are ABINIT's or Quantum ESPRESSO 7.5's, with our own pseudopotentials. r²SCAN's are VASP's, from displaced supercells. Our scripts join the sums and work out α, the expansion, supercells' force constants and, outside ABINIT, the longest waves."}, "caution": "Some of these results are doubtful; see the notes after them.", "values": {"zero-point_shift_of_the_gap_with_r²SCAN's_phonons_in_meV": null, "shift_of_the_gap_at_300_K_from_the_static_crystal's_with_r²SCAN's_phonons_in_meV": null, "change_of_the_gap_with_temperature_near_300_K_with_r²SCAN's_phonons_in_meV/K": null, "change_of_the_gap_with_temperature_near_300_K_at_a_fixed_lattice_with_r²SCAN's_phonons_in_meV/K": null, "zero-point_shift_of_the_gap_at_a_fixed_lattice_with_r²SCAN's_phonons_in_meV": null, "shift_of_the_gap_at_300_K_at_a_fixed_lattice_with_r²SCAN's_phonons_in_meV": null, "band_gap_at_300_K_with_r²SCAN's_phonons_in_eV": null, "Fröhlich_coupling_α_of_the_more_strongly_coupled_carrier_with_r²SCAN's_phonons": null}, "structure": {"cell": {"a": 8.332, "b": 3.948, "c": 9.774}, "sites": [["Sb", "4c", 0.1199, 0.25, 0.1331], ["S", "4c", 0.339, 0.25, 0.4531], ["Br", "4c", 0.0129, 0.25, 0.6762]], "relaxed_in": "r²SCAN+rVV10", "starting_structure": "a measured one from the Crystallography Open Database"}, "notes_on_the_results": {"notes": ["The gap with temperature, by the non-adiabatic theory of Allen, Heine and Cardona in VASP, with r²SCAN's electrons and harmonic phonons in the ground state's own cell: not settled. In r²SCAN a phonon branch is imaginary or nearly so between the wave vectors that were calculated. Either the crystal is close to a distortion or the interpolation fails, and harmonic averages can't be trusted. What was calculated follows, but may be far off, and counts as no value. Between the ground state's band edges this calculation has a gap of 1.96 eV.", "At a fixed lattice, zero-point motion moves the valence edge (at a point near k = (0, 0.22, 0)) by +69 meV and the conduction edge (at a point near k = (0.25, 0, 0.33)) by −66, and so the gap by −135. At 300 K these are +150, −121 and −271 meV.", "For comparison, the long-range field of polar phonons alone would bind a hole by 51 meV (α = 2.8, with ⟨√m⟩² = 0.8 electron masses), and an electron by 39 meV (α = 2.2, with ⟨√m⟩² = 0.5 electron masses). That is Fröhlich's αħω, with ε∞ = 7.5, ε₀ = 93.1 and a mean polar phonon of 18 meV. The Born charges and ε∞ are by perturbation theory in our DFT code, with r²SCAN.", "The phonons' mean energy is 18 meV. The atoms' root mean square displacements along one axis at 0 and 300 K are, in pm: S 5.3 and 12.5; Br 5.3 and 14.6; Sb 4.5 and 14.0.", "The crystal distorts, or has imaginary modes at rest or under a slight strain, in the learned potential PET-OMAD, which relaxes the structure in place of DFT. The thermal expansion is left out, since in the learned potential PET-MAD, which relaxes the structure in place of DFT, the crystal's phonons, averaged over its pulls and pushes, have an imaginary mode of 27i cm⁻¹. It may be unstable, or turn so under a slight strain, but a potential can also invent such a mode. Any expansion would have been doubtful here, as the learned potential that gives it has no dispersion, which layers, chains and molecules need.", "Without the expansion there are no totals. At a fixed lattice, the gap changes by −0.653 meV/K near 300 K. None of these shifts is settled.", "The phonons were calculated in one supercell, of 144 atoms and with one wave vector for its electrons, and interpolated to a mesh of 10×18×8, with a correction for longer polar waves. Halving that mesh moves the shifts at 0 and 300 K by 40 and 8 meV, and the slope by 0.14 meV/K, so they are rough. The sum's broadening, of 20 meV, makes the polar phonons' part of the slope a tenth or two too steep. The conduction edge's shift was taken 0.07 Å⁻¹ from it, at the nearest point that the sums' meshes hold, which makes it less sure. Some phonons come out imaginary or next to zero from the interpolation, and the imaginary ones are left out. Spin–orbit coupling is left out, which with Sb can change an edge and its shift.", "In a first supercell, of 96 atoms, a phonon branch came out imaginary or nearly so between the calculated wave vectors, so the run was repeated in one of 144 atoms, whose result this is. The first supercell's shifts at a fixed lattice, at 0 and 300 K, were −135 and −281 meV, with a slope of −0.683 meV/K."]}, "run_times": {"this_calculation": ["Our DFT code, r²SCAN single point (12 atoms, 60 k-points): 5 s on 4 vCPUs (AMD EPYC).", "Our DFT code, r²SCAN DFPT permittivity and Born charges with their ground state (12 atoms, 60 k-points, further k-points of its own for the field's response): 17 s on 16 vCPUs (Intel Xeon).", "The learned potential PET-OMAD, relaxation, and quasi-harmonic phonons in supercells (12-atom unit cell): 85 s on 4 vCPUs (AMD EPYC).", "The learned potential PET-MAD, relaxation, and quasi-harmonic phonons in supercells (12-atom unit cell): 87 s on 4 vCPUs (AMD EPYC).", "Our DFT code, r²SCAN+rVV10 single point with band energies, 5 runs (12 atoms, 36 k-points): from 5 s (bands at 1 k-point) to 9 s (bands at 8 k-points) on 4 vCPUs (AMD EPYC), summing to 29 s."]}}